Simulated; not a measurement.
{"formula": "LaSb5O12", "space_group": "R-3m", "property": "surface energy and band edges", "of": {"face": "(1 0 -1 4)", "terminations": ["Sb (out of SbO), with LaO2 (out of LaSbO4) at 1.35 Å, O at 2.34 Å, 2 O at 2.53 Å and 2 Sb at 3.08 Å beneath it as cut", "SbO, with SbO2 (out of LaSbO4) at 1.36 Å, O at 2.35 Å, 2 O at 2.54 Å, O (out of SbO) at 2.74 Å and 2 Sb at 3.09 Å beneath it as cut"]}, "method": {"name": "r²SCAN on a slab", "program": "dft"}, "notes": ["The cut isn't flat, but goes round some atoms.", "The cut breaks 9.5 La–O (2.68 to 2.72 Å) and 4.1 Sb–O (1.98 Å) bonds per nm², for the two new faces together.", "The slab's two sides differ, so its energy and stress are their means, and any pair of numbers is in the order of the terminations.", "The slab is bare and stoichiometric. A learned potential (PET-OMat) chose its cut.", "The values leave out spin–orbit coupling.", "The remaining notes are on the crystal's structure and ground state.", "The gap in r²SCAN is typically 20 to 30% too narrow, by our tests."], "caution": "Some of these results are doubtful; see the notes after them.", "structure": {"cell": {"a": 7.306, "c": 16.551}, "sites": [["La", "3a", 0, 0, 0], ["Sb", "6c", 0, 0, 0.3476], ["Sb", "9d", 0.5, 0, 0.5], ["O", "18h", 0.1247, 0.8753, 0.1338], ["O", "18h", 0.1316, 0.8684, 0.7167]], "relaxed_in": "r²SCAN", "starting_structure": "a measured one from the Crystallography Open Database", "slab": {"atoms": 90, "thickness_A": 17.3, "surface_cell": {"a": 7.31, "b": 10.08, "gamma": 90.0}}}, "values": {"mean_surface_energy_J_per_m2": null, "ionisation_energy_eV": null, "electron_affinity_eV": null}, "ground_state": {"method": "r²SCAN", "program": "dft", "energy_above_hull_meV_per_atom": 0, "magnetic_order": "none"}, "notes_on_the_results": {"notes": ["As cut, the slab has an electric field inside, from a polar cut or from charge that passes between its sides, and it wasn't relaxed. Another termination of this face needn't have one. Such a field tilts a slab's levels, and makes its energy depend on its thickness. So its figures are unreliable, and none is given as a value."], "on_the_method": {"known_error": "None applies, since it gives no value."}}, "run_times": {"this_property": ["The learned potential PET-OMat, first guess at the structure, which DFT may not use (18 atoms): 9 s on 4 vCPUs (Intel Xeon).", "The learned potential PET-OMat, screening and relaxations of candidate slabs, 4 runs (at most 128 atoms): from 3.0 min (1 face) to 7.3 min (12 faces) on 16 vCPUs, summing to 18 min.", "r²SCAN single point, 18 runs: from 10 s (36 atoms, 30 k-points) to 5.2 min (90 atoms, 48 k-points, cell with vacuum) on 16 vCPUs (AMD EPYC), summing to 18 min.", "r²SCAN single point, 6 runs: from 13 s (18 atoms, 45 k-points) to 2.2 min (54 atoms, 9 k-points, cell with vacuum) on 4 vCPUs (AMD EPYC), summing to 4.2 min.", "r²SCAN relaxation in a fixed cell, 6 runs (cell with vacuum): from 46 s (54 atoms, 6 k-points, 7 steps) to 2.4 min (108 atoms, 6 k-points, 6 steps) on 16 vCPUs (AMD EPYC), summing to 8.9 min.", "r²SCAN single point with band energies, 3 runs (cell with vacuum): from 97 s (72 atoms, 9 k-points, bands at 20 k-points) to 2.7 min (108 atoms, 6 k-points, bands at 14 k-points) on 16 vCPUs (AMD EPYC), summing to 6.0 min.", "r²SCAN single point with band energies (18 atoms, 3×3×3 k-mesh, bands at 1 k-point): 9 s on 4 vCPUs (AMD EPYC).", "HSE06 single point with band energies (18 atoms, 3×3×3 k-mesh, bands at 5 k-points): 26 s on 16 vCPUs (AMD EPYC).", "HSE06 single point, 3 runs (cell with vacuum): from 19 min (72 atoms, 2 k-points) to 76 min (54 atoms, 4 k-points) on 16 vCPUs (AMD EPYC), summing to 1.9 h.", "Together these used 44 vCPU-hours.", "These runs were for 6 cuts of its faces together."]}}